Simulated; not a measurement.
{"formula": "Cu2InAlSe3S", "space_group": "P1", "property": "spontaneous polarisation and its reversal", "method": {"name": "r²SCAN, with a search for a non-polar structure from which the Berry phase could be followed, at 0 K", "program": "The DFT code, with our own scripts for that search", "known_error": "The error of these figures isn't known, since our tests against measurement counted no such run."}, "notes": ["Of two far references that were found, DFT was given only the one that a learned potential, PET-OMat, chose after relaxing each itself. No value here is the potential's.", "References were sought only in the crystal's primitive cell. An antipolar order that needs a larger cell wasn't tried, and could lie far lower, even below the crystal.", "The search can miss a real ferroelectric, as in our tests it did NaNO₂, which reverses by turning its groups.", "The remaining notes are on the crystal's structure and ground state.", "r²SCAN puts Cu's and Ag's filled d levels too high, so such a compound's gap is typically 0.6 to 1.1 eV too narrow, and can close."], "caution": "Some of these results are doubtful; see the notes after them.", "values": {"spontaneous_polarisation_μC_per_cm2": null, "switching_barrier_upper_bound_meV_per_atom": null, "polar_well_depth_upper_bound_meV_per_atom": null, "ideal_switching_field_upper_bound_MV_per_cm": null}, "structure": {"cell": {"a": 5.62, "b": 5.626, "c": 6.855, "alpha": 113.94, "beta": 113.94, "gamma": 90.16}, "sites": [["Cu", "1a", 0, 0, 0], ["Cu", "1a", 0.2374, 0.7029, 0.472], ["In", "1a", 0.7251, 0.2295, 0.4848], ["Al", "1a", 0.4758, 0.473, 0.9921], ["Se", "1a", 0.1289, 0.624, 0.7517], ["Se", "1a", 0.5946, 0.0918, 0.7514], ["Se", "1a", 0.8626, 0.8275, 0.2236], ["S", "1a", 0.3441, 0.3604, 0.2231]], "relaxed_in": "r²SCAN", "starting_structure": "a calculated one from the Open Quantum Materials Database"}, "ground_state": {"method": "r²SCAN", "program": "dft", "energy_above_hull_meV_per_atom": 24, "magnetic_order": "none"}, "notes_on_the_results": {"notes": ["This run failed a check, so its figures are only in these notes, as calculated, and aren't given as values. The non-polar structure that was found is so distant that, without a firm path to it, it says little of the polar well.", "No polarisation or barrier is given. The reference is a non-polar structure halfway to the reversed crystal, but it has no gap, or one under 0.15 eV, in r²SCAN (whose gaps are usually too narrow). Each atom is taken straight to a nearby place of its kind in the reversed copy, so routes on which a group turns far, and most on which layers slide, aren't tried.", "Relaxed with its symmetry held, the reference has space group P-1, and came out 433 meV per atom above the crystal.", "With its own axes and origin, it has a = 5.774 Å, b = 6.232 Å, c = 6.234 Å, alpha = 110°, beta = 111.14° and gamma = 104.06°, with Cu at 2i (0.4257, 0.3573, 0.7575), In at 1a (0, 0, 0), Al at 1g (0, 0.5, 0.5), Se at 1b (0, 0, 0.5), Se at 2i (0.2569, 0.7121, 0.9498) and S at 1h (0.5, 0.5, 0.5).", "The reference lies so high that it says little of how firmly the crystal is polar, and no depth is given for the polar well.", "The search found only far references, which take a large shear, or a shift of over 1.2 Å for some atom or 0.56 Å as a root mean square. A real crystal may well not switch by so long a route."]}, "run_times": {"this_property": ["The learned potential PET-OMat, screening of polarisation-switching paths (8 atoms, 2 paths): 18 s on 4 vCPUs (AMD EPYC).", "r²SCAN relaxation, 2 runs (8 atoms): 20 s (252 k-points, 8 steps) and 31 s (120 k-points, 19 steps) on 16 vCPUs (AMD EPYC).", "r²SCAN single point (8 atoms, 567 k-points): 28 s on 16 vCPUs (Intel Xeon).", "Together these used 22 vCPU-minutes."]}}